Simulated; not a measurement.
{"formula": "V6Ga2C", "space_group": "I4/mmm", "property": "optical response and colour of a metal", "method": {"name": "r²SCAN", "program": "dft", "known_error": "In our tests on 21 metals, its reflectance near 633 nm missed the measured one by 4 percentage points in the median, but by 19 to 28 in copper, TiN and AuAl₂, and in an earlier test by 38 in VN."}, "notes": ["The spectrum is that of independent particles, without local fields or spin–orbit coupling. The free electrons' damping isn't calculated, but taken as 0.1 eV. The transitions between bands are smeared by 0.1 eV, and their lifetimes, which would smooth peaks and dips, are left out.", "A reflectance is a flat surface's at normal incidence, and the colour is that of its mirror reflection in daylight. They and ε are means over polarisations. The film is free-standing and has that mean ε, and the sunlight is AM1.5G. The sphere is far smaller than the wavelength, and a value for a range is a mean over photon energy. The dip is the lowest clear local minimum from 390 to 750 nm, and its place is only rough.", "These are the figures of the magnetic order that is given, and can change much with that order. The plasma energy and colour can be far off if the moments are false.", "The lowest plasmon is taken as the first energy at which ε₁ rises through zero with an ε₂ under 2, or under 5 if that zero is sharp. The strongest peak of energy loss can lie far higher. Over 8 eV ε₁ often grazes zero, so the plasmon can be many eV wide, and another zero could have counted. Its energy hasn't been tested against measurement."], "caution": "The crystal's structure or ground state is in some doubt; see the notes after the results.", "values": {"unscreened_plasma_energy_of_free_electrons_eV": 2.27, "least_unscreened_plasma_energy_over_polarisations_eV": 2.07, "polarisation_of_plasmon_and_onset": "across c", "lowest_plasmon_eV": 17.49, "interband_onset_eV": null, "reflectance_percent": {"450 nm": 52, "550 nm": 53, "633 nm": 55, "650 nm": 56}, "permittivity_at_633_nm": {"ε1": 1.6, "ε2": 23}, "dip_in_reflectance": {"wavelength_nm": 490, "reflectance_percent": 50}, "interband_ε2": {"0.5 eV": 70, "0.75 eV": 42, "1 eV": 38, "1.25 eV": 36, "1.5 eV": 32, "2 eV": 22, "3 eV": 21, "5 eV": 10}, "colour_CIELAB": {"L*": 77, "a*": 2, "b*": 1, "C*": 2}, "sunlight_absorbed_by_an_opaque_piece_percent": 43, "daylight_through_a_10_nm_film_percent": 21, "width_of_hyperbolic_range_eV": 0.0, "absorption_of_a_small_sphere_in_water_um2_per_um3": {"400 to 700 nm": 11, "700 to 1350 nm": 3.8}, "mean_interband_ε2_from_800_to_2500_nm": 41}, "structure": {"cell": {"a": 5.741, "c": 6.994}, "sites": [["V", "4e", 0, 0, 0.2824], ["V", "8h", 0.2516, 0.2516, 0], ["Ga", "4d", 0, 0.5, 0.25], ["C", "2a", 0, 0, 0]], "relaxed_in": "r²SCAN", "starting_structure": "a calculated one from the Alexandria database"}, "ground_state": {"method": "r²SCAN", "program": "dft", "energy_above_hull_meV_per_atom": 61, "magnetic_order": "antiferromagnetic", "kind_of_order_is_decided_in_this_method": false}, "notes_on_the_results": {"notes": ["The DFT code found the electrons' ground state again for the spectrum, with its own PAW datasets, at the structure that an earlier build had relaxed. The spectrum's ε₁ includes, at each photon energy, the part from the empty bands above those that are summed, and from the atoms' cores where their datasets allow that.", "The free electrons' plasma energy is 2.27 eV (2.4 across c and 2.1 along c). The plasmon is given for light polarised across c, where the crystal conducts best. That polarisation's ε₁ first rises through zero at 0.26 eV, but with an ε₂ of 130 that is too damped to count as a plasmon. The lowest zero that is sharp, or has little loss, is the plasmon at 17.49 eV.", "Up to 8 eV, the mean ε₂ of the transitions between bands has a local peak of 12 at 6.3 eV. For light polarised across c, the ε₂ of the transitions between bands is already over 1 at 0.3 eV, the lowest energy that is looked at, so no onset is given. A clear window, in which it stays under 1 just above the plasmon, is looked for only where the plasmon lies under 5 eV.", "At 633 nm, by axis, ε is −0.43 + 23i across c and 5.6 + 23i along c. Depending on the polarisation, it reflects 56% across c and 53% along c, a contrast of 3 points.", "The absorption of a small sphere of it in water has no strong, clear peak between 0.5 and 5 eV, but rises to 52 μm² per μm³ by 5 eV. The sphere's plasmon needs ε₁ near −3.5 and a small ε₂.", "From 1.75 eV to 1.98 eV, ε₁ is negative for one polarisation and positive for another, and that is the widest of several such stretches. But to count as hyperbolic it has to be larger in size than ε₂ in both, and no such range is 0.05 eV wide. Within that stretch it comes nearest at 1.88 eV, where ε is −1.1 + 25i across c and 5.0 + 25i along c.", "ε₁ only grazes zero at the plasmon of 17.49 eV, so a small change in ε₁ would remove that crossing. At energies just above the plasmon it stays under 0.02, and it turns negative again at 17.68 eV. Its widest positive stretch after that is from 20.57 eV to the spectrum's end, at 24.00 eV.", "The remaining notes are on the crystal's structure and ground state.", "The crystal's relaxation began in space group Immm with 9 atoms in the primitive cell, and ended within 0.03 Å of the higher symmetry of space group I4/mmm.", "DFT often gives a metal weak moments that the real one lacks, so this one's may not be real."]}, "run_times": {"this_property": ["r²SCAN single point with independent-particle optics (9 atoms, 9×9×9 k-mesh, 68 empty bands, k·p interpolation between the k-points, spin-polarised): 2.8 min on 16 vCPUs (Intel Xeon)."]}}